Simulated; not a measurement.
{"formula": "Ca3(BO3)2", "space_group": "Pnnm", "property": "effective masses", "method": {"name": "r²SCAN without spin–orbit coupling or phonons, as the bare bands' conductivity masses, averaged over each edge's carriers at 300 K", "program": "The DFT code and BoltzTraP2 26.3.1", "known_error": "We have no test on bands as narrow as its holes', whose masses depend strongly on the functional, and whose real carriers often hop as small polarons, while in our tests the electrons' masses of 12 semiconductors were 8% off HSE06's."}, "notes": ["A carrier's mass is the harmonic mean over directions.", "The distance to the next band is the least at one k-point, among the states within 0.1 eV of the edge.", "The remaining notes are on the crystal's structure and ground state.", "The gap in r²SCAN is typically 20 to 30% too narrow, by our tests."], "structure": {"cell": {"a": 4.832, "b": 6.105, "c": 9.224}, "sites": [["Ca", "2a", 0, 0, 0], ["Ca", "4f", 0, 0.5, 0.1875], ["B", "4g", 0.4628, 0.2595, 0], ["O", "4g", 0.2613, 0.6843, 0], ["O", "8h", 0.1794, 0.7195, 0.3714]], "relaxed_in": "r²SCAN", "starting_structure": "a guess, made by putting other elements into another crystal's structure, and relaxing or resizing it with learned potentials"}, "values": {"electron_mass_mₑ": 0.58, "electron_masses_by_direction_mₑ": {"along b": 0.53, "along c": 0.55, "along a": 0.7}, "electron_density_of_states_mass_mₑ": 0.58, "effective_density_of_conduction_states_at_300_K_per_cm3": 1.1e+19, "conduction_bottom_at": "Γ", "distance_to_the_next_conduction_band_eV": 0.48, "hole_mass_mₑ": 5.0, "hole_masses_by_direction_mₑ": {"along a": 3.8, "along c": 4.3, "along b": 10}, "hole_density_of_states_mass_mₑ": 10, "effective_density_of_valence_states_at_300_K_per_cm3": 8.3e+20, "valence_top_at": "Γ", "distance_to_the_next_valence_band_eV": 0.0}, "ground_state": {"method": "r²SCAN", "program": "dft", "energy_above_hull_meV_per_atom": 28, "magnetic_order": "none"}, "notes_on_the_results": {"notes": ["The remaining notes are on the crystal's structure and ground state.", "The crystal lies 28 meV per atom above another structure of this formula, a measured one (COD 9007607) in space group R-3c."]}, "run_times": {"this_property": ["r²SCAN single point with band energies, 5 runs (22 atoms, 36 k-points): from 9 s (bands at 42 k-points) to 26 s (bands at 320 k-points) on 16 vCPUs (AMD EPYC), summing to 78 s.", "r²SCAN single point with band energies (22 atoms, 36 k-points, bands at 1 k-point): 10 s on 4 vCPUs (AMD EPYC).", "BoltzTraP2, band interpolation and Boltzmann transport (22 atoms, 5 bands, 503 irreducible k-points): 4 s on 4 vCPUs (Intel Xeon).", "Together these used 22 vCPU-minutes."]}}